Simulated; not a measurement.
{"formula": "Y5ZrP6", "space_group": "C2/m", "property": "orbital make-up of the electronic states", "method": {"name": "r²SCAN, with Löwdin's projections of the states", "program": "our DFT code", "known_error": "In our tests on 61 crystals, our DFT code and VASP agreed within 0.05 eV on a centre and 1 point on a share nine times in ten, but another choice of orbitals often changes a share by 10 to 60% of itself, and typically moves a centre by 0.1 eV, or by 0.3 for an early metal's d and 0.7 for a metal's p."}, "notes": ["Our DFT code projects the states on free atoms' orbitals, made orthogonal by Löwdin's method, and our own script averages over energy, so counts and shares are approximate.", "A shell's centre is the mean energy of the middle 80% of its filled states, over all its element's atoms, and its marks are the means around their 10% and 90% points. Its count includes its share of the bonds, so a formally empty shell has one too.", "Energies are from the Fermi level, and states are counted down to −17 eV. A shell may have gaps between its marks, so its centre is a mean and needn't be a level. Weight in a distant band can pull a mark far out, and the centre too.", "Densities of states are of both spins, and are converged to about 5%, except beside narrow peaks and in dips. Those at the Fermi level are averaged over about 0.1 eV, so beside a steep edge they take in its tail.", "The rest of the states lies in shells that aren't named, such as most elements' outer s, or in no orbital, as between the atoms. Most metals' empty p shells aren't projected on, so their neighbours' counts and shares take in part of that weight.", "The d shell of Y is wide enough to take in part of the neighbours' states, so its weight in the filled states and at the Fermi level can be too high."], "structure": {"cell": {"a": 6.866, "b": 11.884, "c": 6.865, "beta": 109.51}, "sites": [["Y", "2a", 0, 0, 0], ["Y", "4g", 0, 0.3315, 0], ["Y", "4h", 0, 0.1661, 0.5], ["Zr", "2d", 0, 0.5, 0.5], ["P", "4i", 0.2585, 0, 0.7445], ["P", "8j", 0.2428, 0.3382, 0.7435]], "relaxed_in": "r²SCAN", "starting_structure": "a calculated one from the Alexandria database"}, "values": {"filled_shells": {"Y 4d": {"electrons_per_atom": 2.0, "centre_eV": null, "lower_mark_eV": null, "upper_mark_eV": -1.5}, "Zr 4d": {"electrons_per_atom": 2.8, "centre_eV": null, "lower_mark_eV": null, "upper_mark_eV": -1.4}, "P 3p": {"electrons_per_atom": 4.0, "centre_eV": -2.94, "lower_mark_eV": -4.3, "upper_mark_eV": -1.7}}, "states_at_the_fermi_level_per_eV_per_atom": 0.17, "mean_states_per_eV_per_atom_in_ranges_from_the_fermi_level": {"−1.5 to 0 eV": 0.13, "−0.3 to 0 eV": 0.14, "0 to 0.3 eV": 0.2, "0 to 1.5 eV": 0.33}, "shares_at_the_fermi_level_percent": {"Y 4d": 53, "Zr 4d": 22, "P 3p": 20, "the rest": 5}, "states_at_the_fermi_level_per_eV_per_atom_of_its_element": {"Y 4d": 0.22, "Zr 4d": 0.44, "P 3p": 0.068}}, "ground_state": {"method": "r²SCAN", "program": "our DFT code", "energy_above_hull_meV_per_atom": 4, "magnetic_order": "none"}, "notes_on_the_results": {"notes": ["Part of Y 4d lies far down, among the s bands, which pull its lower mark down to −9.5 eV, and can pull its centre too, which comes out at −3.46 eV, so neither is given as a value.", "Part of Zr 4d lies far down, among the s bands, which pull its lower mark down to −7.7 eV, and can pull its centre too, which comes out at −3.25 eV, so neither is given as a value.", "Within 1.5 eV of the Fermi level the density of states, per eV and atom and averaged over about 0.1 eV, is highest (0.48) at the upper end of that range. Within 1.5 eV of the Fermi level it is lowest (0.087) at −0.80 eV."]}, "run_times": {"this_property": ["Our DFT code, r²SCAN single point with density of states (12 atoms, 6×6×6 k-mesh, 1,440-point k-mesh for the density of states): 41 s on 16 vCPUs (AMD EPYC)."]}}